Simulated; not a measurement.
{"formula": "Zn2InGaO5", "space_group": "Cm", "property": "spin–orbit splittings at the band edges", "method": {"name": "r²SCAN with spin–orbit coupling", "program": "dft", "known_error": "In our tests on 11 semiconductors with no atom heavier than tellurium, r²SCAN's split-off energies were typically 5% under the measured ones (in Carrier and Wei, arXiv:cond-mat/0403409), while its gaps are usually too narrow, and its spin splittings have had only one test against measurement (Sakano et al., arXiv:1205.3005)."}, "notes": ["The bands, and so the gap, were made self-consistent with spin–orbit coupling, with no atom moved.", "Coordinates of k are in the reciprocal axes of the conventional cell.", "The remaining notes are on the crystal's structure and ground state.", "The gap of an oxide of Zn, Cd, In or tetravalent Sn in r²SCAN is often half the real one."], "caution": "The crystal's structure or ground state is in some doubt; see the notes after the results.", "values": {"r²SCAN_gap_without_the_coupling_eV": 1.16, "r²SCAN_gap_with_the_coupling_eV": 1.16, "valence_top_at": "near k = (0.04, 0.21, −0.21)", "conduction_bottom_at": "Γ", "valence_spin_splitting_meV": 9, "conduction_spin_splitting_meV": 0, "conduction_spin_splitting_coefficient_α_eV_Å": "under 0.05"}, "measured": ["Measured on Zn2InGaO5 (P63/mmc): band gap 3.16 eV (powder, diffuse reflectance).", "Measured on Zn2InGaO5 (P63/mmc): band gap 3.23 eV (powder, optical gap)."], "structure": {"cell": {"a": 17.254, "b": 3.294, "c": 23.09, "beta": 104.48}, "sites": [["Zn", "2a", 0, 0, 0], ["Zn", "2a", 0.0101, 0, 0.3823], ["Zn", "2a", 0.0729, 0, 0.8836], ["Zn", "2a", 0.0871, 0, 0.6122], ["Zn", "2a", 0.151, 0, 0.1157], ["Zn", "2a", 0.3331, 0, 0.0012], ["Zn", "2a", 0.3508, 0, 0.3904], ["Zn", "2a", 0.4236, 0, 0.6093], ["Zn", "2a", 0.4978, 0, 0.4991], ["Zn", "2a", 0.7397, 0, 0.8906], ["Zn", "2a", 0.8137, 0, 0.1154], ["Zn", "2a", 0.8308, 0, 0.4989], ["In", "2a", 0.0774, 0, 0.243], ["In", "2a", 0.2459, 0, 0.7528], ["In", "2a", 0.4133, 0, 0.2495], ["In", "2a", 0.581, 0, 0.7479], ["In", "2a", 0.7502, 0, 0.2532], ["In", "2a", 0.9158, 0, 0.7458], ["Ga", "2a", 0.1634, 0, 0.4987], ["Ga", "2a", 0.4022, 0, 0.8805], ["Ga", "2a", 0.4778, 0, 0.1082], ["Ga", "2a", 0.6657, 0, 0.9994], ["Ga", "2a", 0.6806, 0, 0.3809], ["Ga", "2a", 0.7607, 0, 0.617], ["O", "2a", 0.0308, 0, 0.1027], ["O", "2a", 0.0404, 0, 0.7958], ["O", "2a", 0.0614, 0, 0.5027], ["O", "2a", 0.1118, 0, 0.9985], ["O", "2a", 0.1232, 0, 0.7021], ["O", "2a", 0.1395, 0, 0.4047], ["O", "2a", 0.1781, 0, 0.2043], ["O", "2a", 0.2048, 0, 0.596], ["O", "2a", 0.3087, 0, 0.9034], ["O", "2a", 0.3203, 0, 0.2995], ["O", "2a", 0.3666, 0, 0.0969], ["O", "2a", 0.3754, 0, 0.7968], ["O", "2a", 0.3847, 0, 0.4969], ["O", "2a", 0.4499, 0, 0.0126], ["O", "2a", 0.4531, 0, 0.7006], ["O", "2a", 0.4679, 0, 0.404], ["O", "2a", 0.5065, 0, 0.196], ["O", "2a", 0.5288, 0, 0.595], ["O", "2a", 0.6321, 0, 0.9082], ["O", "2a", 0.6479, 0, 0.2978], ["O", "2a", 0.6952, 0, 0.0893], ["O", "2a", 0.7089, 0, 0.7996], ["O", "2a", 0.7139, 0, 0.5009], ["O", "2a", 0.7707, 0, 0.9937], ["O", "2a", 0.7859, 0, 0.7012], ["O", "2a", 0.7894, 0, 0.4016], ["O", "2a", 0.8417, 0, 0.2033], ["O", "2a", 0.8563, 0, 0.5968], ["O", "2a", 0.9586, 0, 0.9008], ["O", "2a", 0.9883, 0, 0.2938]], "relaxed_in": "r²SCAN", "starting_structure": "a calculated one from the Open Quantum Materials Database"}, "ground_state": {"method": "r²SCAN", "program": "dft", "energy_above_hull_meV_per_atom": 29, "magnetic_order": "none"}, "notes_on_the_results": {"notes": ["Without the coupling, neither edge is a threefold level that lies clear of the other bands, so no split-off energy is given.", "Spins at the valence edge: the band's two branches lie 8.8 meV apart. The edge is a valley away from the k-points at which time reversal makes them meet, so it has no linear coefficient.", "Spins at the conduction edge: the band's two branches lie within 1 meV of each other. Near Γ they have no splitting that is linear in k, or one with a coefficient under 0.05 eV Å.", "The remaining notes are on the crystal's structure and ground state.", "Another structure of this formula, one from the Materials Project in space group P6_3/mmc, lies 14 meV per atom below the crystal."]}, "run_times": {"this_property": ["r²SCAN+SOC single point with band energies (54 atoms, 20 k-points, with a search for the band edges over many further k-points): 6.2 min on 16 vCPUs (AMD EPYC)."]}}